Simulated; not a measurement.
{"formula": "Y3Al5O12", "space_group": "Ia-3d", "property": "a dopant's or impurity's charge states, levels and formation energy", "of": {"defect": "interstitial Ar"}, "series": ["Guests between the atoms in Y3Al5O12 (Ia-3d)", "Ar between the atoms in different crystals"], "results": {"r²SCAN": {"method": {"name": "r²SCAN supercell at one k-point, searched from several starting structures in PBEsol, corrected for its size, and set against HSE06's band edges, with the energies of the states that are stable or nearly so from a larger supercell of 160 atoms", "program": "VASP 6.6.1 for the supercells and the alignment of the band edges, and our DFT code for the host's permittivities, gap in HSE06 and competing phases, with our own scripts for the search, the relaxations and the size correction", "known_error": "As it's run here, against 10 measured levels of interstitials (all in Si or Ge), this method was 0.08 eV off on average, or 7% of the gap (18% at worst), where guessing mid-gap is 27% off. Any that it didn't find in the gap (2) count as at its edge. That passed our mark. The tests of the method as it's run here weren't blind: the calculation, and our rules for which values count, were refined after results on those cases had been seen, though nothing was fitted to them. Formation energies were checked only for 8 interstitial 3d metals in Si, and were 0.43 eV (16%) from measured ones on average, and mostly too low.", "formation_energies": "They are VASP's, all lowered by 0.05 eV, which is our DFT code's difference from it on single points at a charge of 0, each with its own elements. That is because VASP's PAW files here are lighter."}, "values": {"host_band_gap_in_HSE06_eV": 6.25, "stable_charges": [2, 0], "further_charges_may_be_stable": true, "transition_levels": [{"charges": "+2/0", "above_valence_band_eV": 2.69, "below_conduction_band_eV": 3.57}], "formation_energy_with_fermi_level_at_valence_band_top_eV": {"+2": 3.11, "+1": 5.99, "0": 8.48}, "formation_energy_with_fermi_level_in_mid_gap_eV": 8.48, "growth_for_these_energies": {"favours_the_defect": "most", "chemical_potentials_from_elements_at_0_K_eV": {"Ar": 0.0}, "in_equilibrium_with": ["elemental Ar"]}, "capture_of_a_carrier": {"charge_before": 2, "captures": "electron", "zero_phonon_line_eV": 3.37, "relaxation_energy_eV": null, "mean_phonon_energy_meV": null, "huang_rhys_factor": null, "classical_barrier_to_nonradiative_capture_eV": null, "emission_peak_if_radiative_eV": null, "emission_width_at_300_K_eV": null}}, "bader_charges": {"method": "Bader's partition of r²SCAN's density in our DFT code, on VASP's structures and spins, in units of e. They are usually much smaller than formal charges.", "by_the_cell's_charge": {"+3": {"guest": -0.06, "nearest_neighbours": [{"element": "Y", "count": 2, "mean_charge": 2.25, "in_the_perfect_crystal": 2.25}, {"element": "Al", "count": 2, "mean_charge": 2.58, "in_the_perfect_crystal": 2.59}, {"element": "O", "count": 10, "mean_charge": -1.46, "in_the_perfect_crystal": -1.64}]}, "+2": {"guest": -0.06, "nearest_neighbours": [{"element": "Y", "count": 2, "mean_charge": 2.25, "in_the_perfect_crystal": 2.25}, {"element": "Al", "count": 2, "mean_charge": 2.58, "in_the_perfect_crystal": 2.59}, {"element": "O", "count": 10, "mean_charge": -1.47, "in_the_perfect_crystal": -1.64}]}, "0": {"guest": -0.09, "nearest_neighbours": [{"element": "Y", "count": 1, "mean_charge": 2.2, "in_the_perfect_crystal": 2.25}, {"element": "Al", "count": 1, "mean_charge": 2.57, "in_the_perfect_crystal": 2.57}, {"element": "O", "count": 6, "mean_charge": -1.62, "in_the_perfect_crystal": -1.64}]}}}, "second_code": {"method": "Our DFT code repeated the stable states in r²SCAN as single points on VASP's structures and spins, with its own PAW files and its own energies of the elements. It then searched each for a lower electronic state, with the spin free and the atoms held. The structures, the band edges, any change in a larger supercell and any hydrogen-like estimate are taken from the first calculation, so those aren't checked.", "levels_above_valence_band": {"(+2/0)": {"VASP_eV": 2.69, "dft_eV": 2.7, "difference_as_percent_of_the_gap": 0.2}}, "formation_energy_from_the_elements_in_mid_gap": {"VASP_eV": 8.53, "dft_eV": 8.48, "difference_as_percent": -0.6}, "search_by_charge": {"+3": "It found no state more than 0.05 eV lower.", "+2": "It found no state more than 0.05 eV lower.", "0": "It found no state more than 0.05 eV lower."}}, "g0w0": {"method": "Our DFT code ran G₀W₀ from r²SCAN, without spin–orbit coupling, on the host's own cell, with a k-mesh of 2×2×2, and on the defect's closed shells, with the supercell's 80 sites and one k-point. A closed shell's quasiparticle gives the level with the atoms held, and our own code corrects that for the cell's size, taking its charge as a point. VASP's energy of the relaxation that follows is added where an electron leaves, and subtracted where one arrives. A level that takes several electrons at once is the mean of its steps. These levels weren't converged in the cell's size or checked against measurements, and a d or f level can depend strongly on the functional from which G₀W₀ starts.", "host's_gap_eV": 7.38, "levels": {"(+2/0)": {"r²SCAN's_level_as_percent_of_HSE06's_gap": 43, "doubt": "Our DFT code warned of this quasiparticle, or it mixes several of r²SCAN's orbitals.", "G₀W₀'s_level_above_its_valence_band_eV": 3.16, "as_percent_of_its_gap": 43, "steps": [{"from_charge": 2, "to_charge": 1, "G₀W₀'s_level_with_the_atoms_held_eV": 6.84, "r²SCAN's_relaxation_energy_eV": 3.09, "change_in_a_larger_supercell_eV": 0.06, "doubt": "With the atoms held in the first supercell, the carrier may be mixed with its band, so this relaxation energy isn't settled, and the level is less sure."}, {"from_charge": 0, "to_charge": 1, "G₀W₀'s_level_with_the_atoms_held_eV": 0.71, "r²SCAN's_relaxation_energy_eV": 1.72, "change_in_a_larger_supercell_eV": 0.06}]}}}}, "HSE06": {"method": {"name": "HSE06 supercell at one k-point, with the atoms relaxed from where r²SCAN left them after a search in PBEsol, and corrected for its size, with r²SCAN's changes of energy in a larger supercell of 160 atoms", "program": "Our DFT code, after the semilocal runs in VASP 6.6.1, with our own scripts for the search, the relaxations and the size correction", "known_error": "As it's run here, against 9 measured levels of interstitials (all in Si or Ge), this method was 0.13 eV off on average, or 12% of the gap (28% at worst), where guessing mid-gap is 26% off. Any that it didn't find in the gap (2) count as at its edge. That missed our pass mark, since it lacked over a fifth of the levels. It gave no value for 1 more. The tests of the method as it's run here weren't blind: the calculation, and our rules for which values count, were refined after results on those cases had been seen, though nothing was fitted to them."}, "values": {"host_band_gap_eV": 6.28, "stable_charges": null, "transition_levels": [{"charges": "+3/+2", "above_valence_band_eV": null, "below_conduction_band_eV": null}, {"charges": "+2/0", "above_valence_band_eV": 2.69, "below_conduction_band_eV": 3.59}]}}, "DD-RSH-CAM": {"method": {"name": "DD-RSH-CAM supercell at one k-point, with the atoms relaxed from where r²SCAN left them after a search in PBEsol, and corrected for its size, with r²SCAN's changes of energy in a larger supercell of 160 atoms", "program": "Our DFT code, after the semilocal runs in VASP 6.6.1, with our own scripts for the search, the relaxations and the size correction", "known_error": "As it's run here, against 9 measured levels of interstitials (all in Si or Ge), this method was 0.23 eV off on average, or 20% of the gap (54% at worst), and mostly too high, where guessing mid-gap is 26% off. Any that it didn't find in the gap (2) count as at its edge. That missed our pass mark, since it lacked over a fifth of the levels. It gave no value for 1 more. The tests of the method as it's run here weren't blind: the calculation, and our rules for which values count, were refined after results on those cases had been seen, though nothing was fitted to them."}, "values": {"host_band_gap_eV": 8.08, "stable_charges": null, "transition_levels": [{"charges": "+4/+3", "above_valence_band_eV": null, "below_conduction_band_eV": null}, {"charges": "+3/+2", "above_valence_band_eV": null, "below_conduction_band_eV": null}, {"charges": "+2/0", "above_valence_band_eV": 3.93, "below_conduction_band_eV": 4.15}]}}}, "agreement": "This defect has no settled list of stable charges in HSE06 or DD-RSH-CAM, so the functionals aren't compared on those, or on whether it has donor or acceptor levels. The one level that can be compared is (+2/0): r²SCAN, HSE06 and DD-RSH-CAM put it 43%, 43% and 49% of the way up their gaps, and differ by 6% of the gap. Levels that aren't settled in HSE06 and DD-RSH-CAM are left out of this comparison, and may differ more. These results aren't independent: the hybrids start from r²SCAN's structures and spins, or from each other's, and try no other charge, and r²SCAN takes HSE06's band edges.", "formation_energy_from_the_elements_in_mid_gap": {"about": "The guest comes from its element at 0 K, and any atom that it replaces returns to its own, so no compound limits their chemical potentials. The Fermi level is in the middle of HSE06's gap, and each method has its own lowest charge there. The elements have r²SCAN's structures and magnetic orders in each method, but for weak moments and moves worth under 0.05 eV, and any change that r²SCAN found in a larger supercell is added in each. Unless it's noted otherwise, the r²SCAN and rev-vdW-DF2 values are VASP's, shifted by our DFT code's difference from it on single points in r²SCAN. The HSE06 value comes from the same code and supercells as its levels, with no dispersion forces. The rev-vdW-DF2 value comes from single points in VASP on r²SCAN's structures and spins, at each charge within 0.5 eV of the lowest in r²SCAN. HSE06's and rev-vdW-DF2's formation energies haven't been checked against measurements.", "r²SCAN": {"program": "VASP, shifted towards our DFT code", "charge": 0, "energy_eV": 8.48}, "HSE06": {"no_value": "It isn't settled in this method."}, "rev-vdW-DF2": {"program": "VASP, shifted towards our DFT code", "charge": 0, "energy_eV": 8.11}, "agreement": {"on_the_sign": "they agree", "spread_eV": 0.37, "spread_as_percent_of_the_mean_size": 4}}, "explaining_quantities": {"about": "These are for the first supercell, and the charges that came out stable, except those whose energy is only an estimate. Each functional relaxes from the last one's structure, and stops once it's predicted to gain under 8 meV more (16 in r²SCAN, after its first step), so distances may be a few hundredths of an Å off its own minimum, or still the last one's. One k-point can split bonds that should be equal, by as much as 6% for a soft centre in a narrow gap, and so a splitting of that size doesn't show a real distortion. A guest's move off its site may be false too. Orbitals are Kohn–Sham ones at the supercell's one k-point, which misses the band edges, and count from that functional's own valence-band top with no correction for the cell's charge, so they aren't transition levels. The nearest atoms needn't all be bonded.", "host_band_edges_on_r²SCAN's_structure_with_the_mean_potentials_aligned": {"r²SCAN": {"valence_band_top_eV": 0.0, "conduction_band_bottom_eV": 5.12}, "HSE06": {"valence_band_top_eV": -0.83, "conduction_band_bottom_eV": 5.42}}, "host_static_permittivity_in_r²SCAN_principal_values": [11.2, 11.2, 11.2], "r²SCAN": {"moments_and_shares": "within VASP's atomic spheres", "by_charge": {"+3": {"is_settled": false, "nearest_atoms_Å": {"Al": [2.52, 2.6], "O": [2.65, 2.76, 2.76, 2.77, 2.78, 2.81, 2.86, 2.93], "Y": [2.79, 2.81]}, "largest_move_of_a_host_atom_Å": 2.87, "the_cell's_moment_μB": 1, "moment_on_the_guest_μB": 0.0, "highest_filled_orbital": {"eV": -0.03, "percent_on_the_guest": 0}, "lowest_empty_orbital": {"eV": 0.89, "percent_on_the_guest": 0}}, "+2": {"nearest_atoms_Å": {"Al": [2.5, 2.6], "O": [2.61, 2.73, 2.76, 2.78, 2.79, 2.82, 2.87, 2.91], "Y": [2.76, 2.81]}, "largest_move_of_a_host_atom_Å": 2.82, "the_cell's_moment_μB": 0, "highest_filled_orbital": {"eV": 0.29, "percent_on_the_guest": 0}, "lowest_empty_orbital": {"eV": 4.88, "percent_on_the_guest": 0}}, "0": {"nearest_atoms_Å": {"O": [2.32, 2.44, 2.55, 2.6, 2.64, 2.78], "Al": [2.4, 2.85], "Y": [2.49]}, "largest_move_of_a_host_atom_Å": 1.46, "the_cell's_moment_μB": 0, "highest_filled_orbital": {"eV": 0.7, "percent_on_the_guest": 1}, "lowest_empty_orbital": {"eV": 5.38, "percent_on_the_guest": 0}}}}, "HSE06": {"moments_and_shares": "Hirshfeld's and Voronoi's, in our DFT code", "by_charge": {"+3": {"is_settled": false, "nearest_atoms_Å": {"Al": [2.53, 2.6], "O": [2.68, 2.73, 2.77, 2.77, 2.79, 2.81, 2.86, 2.93], "Y": [2.79, 2.8]}, "largest_move_of_a_host_atom_Å": 2.92, "the_cell's_moment_μB": 1, "moment_on_the_guest_μB": 0.0, "highest_filled_orbital": {"eV": 0.01, "percent_on_the_guest": 0}, "lowest_empty_orbital": {"eV": 2.51, "percent_on_the_guest": 0}}, "+2": {"is_settled": false, "nearest_atoms_Å": {"Al": [2.5, 2.6], "O": [2.6, 2.74, 2.76, 2.78, 2.78, 2.82, 2.87, 2.91], "Y": [2.76, 2.82]}, "largest_move_of_a_host_atom_Å": 2.81, "the_cell's_moment_μB": 0, "highest_filled_orbital": {"eV": 0.33, "percent_on_the_guest": 0}, "lowest_empty_orbital": {"eV": 6.48, "percent_on_the_guest": 1}}, "0": {"is_settled": false, "nearest_atoms_Å": {"O": [2.34, 2.43, 2.54, 2.61, 2.63, 2.79], "Al": [2.41, 2.86], "Y": [2.49]}, "largest_move_of_a_host_atom_Å": 1.46, "the_cell's_moment_μB": 0, "highest_filled_orbital": {"eV": 0.71, "percent_on_the_guest": 1}, "lowest_empty_orbital": {"eV": 6.56, "percent_on_the_guest": 1}}}}, "DD-RSH-CAM": {"moments_and_shares": "Hirshfeld's and Voronoi's, in our DFT code", "by_charge": {"+4": {"is_settled": false, "nearest_atoms_Å": {"O": [2.46, 2.54, 2.72, 2.77, 2.79, 2.82, 2.89, 3.05], "Al": [2.6, 3.02], "Y": [2.75, 2.86]}, "largest_move_of_a_host_atom_Å": 1.73, "the_cell's_moment_μB": 2, "moment_on_the_guest_μB": 0.02, "highest_filled_orbital": {"eV": -0.13, "percent_on_the_guest": 1}, "lowest_empty_orbital": {"eV": 5.02, "percent_on_the_guest": 2}}, "+3": {"is_settled": false, "nearest_atoms_Å": {"Al": [2.54, 2.62], "O": [2.72, 2.72, 2.76, 2.77, 2.8, 2.82, 2.86, 2.94], "Y": [2.8, 2.81]}, "largest_move_of_a_host_atom_Å": 2.97, "the_cell's_moment_μB": 1, "moment_on_the_guest_μB": 0.0, "highest_filled_orbital": {"eV": 0.18, "percent_on_the_guest": 1}, "lowest_empty_orbital": {"eV": 4.98, "percent_on_the_guest": 0}}, "+2": {"is_settled": false, "nearest_atoms_Å": {"Al": [2.52, 2.6], "O": [2.6, 2.75, 2.75, 2.78, 2.79, 2.82, 2.88, 2.91], "Y": [2.75, 2.83]}, "largest_move_of_a_host_atom_Å": 2.82, "the_cell's_moment_μB": 0, "highest_filled_orbital": {"eV": 0.33, "percent_on_the_guest": 0}, "lowest_empty_orbital": {"eV": 8.27, "percent_on_the_guest": 1}}, "0": {"is_settled": false, "nearest_atoms_Å": {"O": [2.35, 2.45, 2.57, 2.62, 2.62, 2.8, 2.92], "Al": [2.42, 2.88], "Y": [2.49]}, "largest_move_of_a_host_atom_Å": 1.45, "the_cell's_moment_μB": 0, "highest_filled_orbital": {"eV": 0.66, "percent_on_the_guest": 1}, "lowest_empty_orbital": {"eV": 8.37, "percent_on_the_guest": 1}}}}}, "structure": {"host": {"relaxed_in": "r²SCAN", "relaxed_by": "our DFT code", "cell": {"a": 12.01}, "sites": [["Y", "24c", 0.125, 0, 0.25], ["Al", "16a", 0, 0, 0], ["Al", "24d", 0.375, 0, 0.25], ["O", "96h", 0.0307, 0.0504, 0.649]], "starting_structure": "a measured one from the Crystallography Open Database"}, "defect_in_r²SCAN": {"supercell_vectors_Å": [[6.005, 6.005, -6.005], [6.005, 6.005, 6.005], [6.005, -6.005, -6.005]], "the_16_nearest_atoms_from_the_guest_by_charge_Å": {"+3, not settled": [["Al", 0.9, -0.81, -2.21], ["Al", -1.12, -1.38, 1.89], ["O", -0.87, 2.07, -1.4], ["O", -1.92, 0.23, 1.97], ["O", -2.07, 1.73, -0.58], ["O", 0.54, -1.4, 2.33], ["O", -1.89, -2.0, 0.43], ["Y", 2.41, -0.81, 1.16], ["Y", 1.08, 2.56, -0.4], ["O", -0.95, -0.44, -2.61], ["O", 1.44, 1.01, -2.26], ["O", 0.25, -2.46, -1.57], ["O", 2.03, 1.59, 1.42], ["O", 2.55, -1.07, -1.31], ["O", -0.42, 2.75, 1.36], ["Al", -2.2, 0.7, -2.09]], "+2": [["Al", 0.87, -0.78, -2.21], ["Al", -1.16, -1.32, 1.92], ["O", -0.98, 2.02, -1.33], ["O", -1.91, 0.32, 1.93], ["Y", 2.37, -0.78, 1.17], ["O", 0.51, -1.38, 2.34], ["O", -1.91, -1.96, 0.46], ["O", -2.19, 1.65, -0.5], ["Y", 1.01, 2.58, -0.44], ["O", -0.98, -0.42, -2.61], ["O", 1.4, 1.04, -2.28], ["O", 0.22, -2.44, -1.57], ["O", 2.0, 1.62, 1.41], ["O", 2.52, -1.05, -1.31], ["O", -0.44, 2.78, 1.37], ["Al", -2.23, 0.71, -2.07]], "0": [["O", 0.47, -2.25, -0.24], ["Al", -0.79, -2.0, 1.07], ["O", -1.82, 1.33, -0.94], ["Y", 1.16, 2.09, -0.71], ["O", -1.83, -0.63, 1.66], ["O", 2.05, 1.09, 1.17], ["O", -0.4, 2.34, 1.15], ["O", 1.39, 0.42, -2.37], ["Al", 0.77, -1.61, -2.21], ["Y", 2.29, -1.56, 0.85], ["Al", 0.79, 1.64, 2.3], ["O", -0.96, -1.01, -2.62], ["Al", -2.26, 1.81, 0.78], ["Al", -2.24, 0.11, -2.12], ["O", 0.52, -2.12, 2.2], ["O", -2.06, -2.74, 0.11]]}}}, "notes": {"on all the methods": ["Where this defect is positive, the Ar atom itself probably stays neutral, and the carriers lie mostly on the host's atoms, so those levels aren't Ar's own. It wasn't tested whether the same distortion would hold them without the Ar, and no barrier to it was calculated.", "Charges from +4 to −2 were calculated, in a supercell of 80 atoms whose images lie 10.4 Å apart. There, at one mean-value k-point, away from Γ, VASP relaxed 159 defect structures with PBEsol, and then, with r²SCAN, the best at each charge that the defect held. A relaxation stops, often at its first step in the second functional, once it is predicted to gain under 4 meV more in the first or 8 meV in the second (16 after its first step), and that gain is counted. One that runs out of steps may have up to 50 meV left. The size correction (after Kumagai and Oba) uses a static permittivity of 11.2. Of the structures in PBEsol, 120 began from random places, at charges of +4, +3, +2, +1 and 0, and 14 of these came to no usable end. An earlier best structure at each such charge was also relaxed further in PBEsol, towards a tolerance of 0.2 meV. Where PBEsol left other forms near the best there, the lowest few were relaxed in r²SCAN too. Last, five in PBEsol began from the best structure of a nearby charge. That stage found no clearly lower state that is counted. Since the first supercell's size can decide between close structures, three more of them, at charges of +2 and 0, were relaxed in r²SCAN in a larger one too. No clearly lower state came of that.", "Only its likeliest places and some random ones were calculated, so a lower one may have been missed.", "A guest that takes a host atom's site, and leaves that atom between the others, can count as this defect too, but the search often misses such forms. The values aren't compared with those of the two as separate defects, which may cost less.", "At a charge of +3 and +2 it has in effect taken one O's site in the first supercell, so the atom without a site is the host's.", "Only the nearest neighbours are listed, so longer bonds may be left out.", "Every value leaves out spin–orbit coupling, which in r²SCAN hardly changes the host's gap.", "The host was relaxed with its symmetry kept. On a coarser k-mesh that both codes took, VASP's gap with the supercell's PAW files differs from our DFT code's in HSE06 by +0.012 eV (+0.2%).", "DD-RSH-CAM's share of exact exchange comes from the electronic permittivity in r²SCAN, and wasn't made self-consistent. Fitted to the screening in the random-phase approximation on r²SCAN's bands, its inverse range is 1.45 Å⁻¹.", "The search can still miss a lower structure. In 91 settled defects of a random sample, twelve further random starting structures at each charge that they held lowered the least energy at some Fermi level by over 0.1 eV in 11, in r²SCAN's first supercell. The median of those falls was 0.4 eV (17% of the gap), and the largest 1.9 eV. Counting unstable charges too, 27 of 424 states fell by over 0.1 eV. This record's search had one more round than was tested there, and how often that still misses a structure wasn't measured.", "To scale any error here, 0.1 eV is 1.6% of this crystal's gap in HSE06. The tests and other runs of ours that the methods' notes cite mostly used earlier builds of the programs."], "on r²SCAN": ["Aligned by the mean electrostatic potential, HSE06's valence-band top lies 0.83 eV below r²SCAN's, and its conduction-band bottom 0.31 eV above r²SCAN's, whose gap is 5.12 eV with the supercell's settings. Unless it is said below, a deep level stays put while those edges move, so its depth changes by that edge's shift.", "With r²SCAN, VASP also relaxed the states that are stable or nearly so in a larger supercell, of 160 atoms whose images lie 12.0 Å apart, and corrected them likewise. That changed their energies by −0.21 eV at +4, −0.20 eV at +3, −0.24 eV at +2, −0.18 eV at +1 and −0.12 eV at 0. The results include those changes, while the structures and the relaxation that follows a capture are the first cell's. Any other charge takes the change of the nearest one that was repeated. Counting from the valence-band top, the first cell alone gave (+3/+2) at 0.66 eV; (+2/0) at 2.63 eV. Not all of that is settled. A still larger cell might move the formation energy by up to as much again, either way.", "The level (+2/0) takes more than one electron at once (negative U), and there the charge +1 lies 0.20 eV higher.", "At a charge of 0, it has 6 O at 2.32 to 2.78 Å, 1 Al at 2.40 Å and 1 Y at 2.49 Å, and one O atom has moved 1.5 Å away from it. At a charge of +2, it has 2 Al at 2.50 to 2.60 Å, 10 O at 2.61 to 3.03 Å and 2 Y at 2.76 to 2.81 Å, and one O atom has moved 2.8 Å away from it, and two O have formed a bond of 1.52 Å. At a charge of +3, with one unpaired electron and 76% of the atoms' spin on two O, it has 2 Al at 2.52 to 2.60 Å, 10 O at 2.65 to 3.06 Å and 2 Y at 2.80 Å, and one O atom has moved 2.9 Å away from it, and two O have formed a bond of 1.49 Å.", "At a charge of +2 the defect can capture an electron from the conduction-band bottom, which frees 3.37 eV. The atoms then rearrange, by 17.4 amu^½ Å in mass-weighted distance. An atom moves by 1.5 Å or more, even to the nearest copy of the final structure. Any error in HSE06's gap passes into these energies. This capture is at the level (+2/+1), 2.89 eV above the valence-band top and 3.37 eV below the conduction-band bottom. That isn't among the levels above, since the state at a charge of +1 misses being stable by 0.20 eV where it comes nearest. In that state, with one unpaired electron and 62% of the atoms' spin on one O, it has 6 O at 2.37 to 2.83 Å, 2 Y at 2.57 to 2.79 Å and 2 Al at 2.58 to 2.63 Å, and one O atom has moved 2.0 Å away from it. With the atoms held, the captured electron's level lies near its band as the supercell's own run has that, which needn't be at the edge from which these energies count. So it may be mixed with that band's states, which would weaken the forces, and the relaxation energy, the phonons' energy, the Huang–Rhys factor, the barrier and any emission aren't settled. One pair of parabolas doesn't describe so long a move, so the phonons' energy, the Huang–Rhys factor and the barrier can't be trusted. The electron is taken from its band's edge, though by this method it first traps itself in this crystal, by perhaps 0.25 eV, which would lower the zero-phonon line by as much. In our tests of an earlier version of this method in GaN, emission peaks were 0.15 to 0.9 eV too low, or 4 to 26% of its gap.", "At a charge of +3, but for the move of the valence-band top to HSE06's, holes are bound hardly more deeply than in the perfect crystal, if at all, and may lie on the host. So that charge isn't counted. Whether a charge more positive than +2 is stable isn't known, since that turns on an energy that this method can't give.", "These numbers aren't settled, and are only for information. With the Fermi level at the valence-band top, the formation energy came out at 2.76 eV at a charge of +4 and 2.49 eV at +3. Counted from the valence-band top, the runs put the level (+3/+2) at 0.62 eV.", "HSE06 often makes so wide a gap too narrow, by a few tenths of an eV or, in the widest, by over 2 eV, so levels may lie further from one edge or both than is given, and one just inside the true gap may be missed. The edges' error also passes into the formation energies of charged states, and of those with a shallow or localised carrier.", "At a charge of +2, some of the holes are in a bond between the host's own O atoms. In r²SCAN the lowest such bond that we found in the perfect crystal, calculated likewise, has its own level (+2/0) 0.23 eV above the valence-band top. To move two of the defect's holes into one far away would cost 4.91 eV at +2.", "The chemical potentials rest on energies at 0 K in r²SCAN, by our DFT code, of the elements, the host and any competing phases, each relaxed within its symmetry and searched for lower magnetic states in small cells. Those phases were picked from lists of known and predicted crystals by earlier calculations and learned potentials' estimates, so one may have been missed. Unmeasured cells that seem to be only the host with a little of the guest weren't counted.", "Between the charges +3 and +2 this Ar's Bader charge changes by only 0.01 e, so the carriers that make that difference probably lie mostly on the host's atoms.", "Between the charges +2 and 0 this Ar's Bader charge changes by only 0.03 e, so the carriers that make that difference probably lie mostly on the host's atoms."], "on HSE06": ["Our DFT code then relaxed the perfect cell and five of the defect's structures in HSE06, on the same lattice. The perfect cell's atoms moved by up to 0.01 Å, which gained 0.02 eV, and the defect's structures were given the same moves beforehand. The valence-band top and the gap of 6.28 eV are HSE06's by our DFT code for the crystal's own cell, whose atoms were relaxed likewise, but on a k-mesh and with its symmetry kept. That widened the gap by 0.03 eV.", "The study in r²SCAN has these doubts. At a charge of +3, but for the move of the valence-band top to HSE06's, holes are bound hardly more deeply than in the perfect crystal, if at all, and may lie on the host. So that charge isn't counted. Whether a charge more positive than +2 is stable isn't known, since that turns on an energy that this method can't give. The hybrid started only from its structures, so a level beside a charge of +3 isn't settled here either.", "At each structure's end our DFT code searched for a lower electronic state, with the net spin free. The atoms were held in that search, so it can miss a state that is lower only once they have moved. For the states that count it found none more than 0.03 eV lower.", "With r²SCAN, VASP also relaxed the states that are stable or nearly so in a larger supercell, of 160 atoms whose images lie 12.0 Å apart, and corrected them likewise. That changed their energies by −0.21 eV at +4, −0.20 eV at +3, −0.24 eV at +2, −0.18 eV at +1 and −0.12 eV at 0. HSE06 wasn't run in that cell, and its energies at those charges are given the same changes. Any other charge takes the change of the nearest one that was repeated.", "As the Fermi level rises through the gap, the defect's charge seems to go from +3 to +2, then 0. (+3/+2) isn't settled, and came out 0.50 eV above the valence-band top and 5.79 eV below the conduction-band bottom. (+2/0) lies 2.69 eV above the valence-band top and 3.59 eV below the conduction-band bottom. It takes more than one electron at once (negative U), and there the charge +1 lies 0.41 eV higher. No negative state was found to be stable in the gap.", "Counting from the valence-band top, the study from r²SCAN's energies, in HSE06's gap of 6.25 eV on r²SCAN's structure, has (+3/+2) at 0.62 eV; (+2/0) at 2.69 eV. Not all of that study's levels are settled.", "At a charge of 0, it has 6 O at 2.34 to 2.79 Å, 1 Al at 2.41 Å and 1 Y at 2.49 Å, and one O atom has moved 1.5 Å away from it. At a charge of +2, it has 2 Al at 2.50 to 2.60 Å, 10 O at 2.60 to 3.03 Å and 2 Y at 2.76 to 2.82 Å, and one O atom has moved 2.8 Å away from it, and two O have formed a bond of 1.44 Å. At a charge of +3, with one unpaired electron and 86% of the atoms' spin on two O, it has 2 Al at 2.53 to 2.60 Å, 10 O at 2.68 to 3.07 Å and 2 Y at 2.80 Å, and one O atom has moved 2.9 Å away from it, and two O have formed a bond of 1.45 Å.", "The defect's own relaxation in HSE06 gained 0.11 eV at +4, 0.09 eV at +3, 0.08 eV at +2, 0.02 eV at +1 and 0.03 eV at 0.", "The following capture's numbers are only for information, and aren't settled, since one of its two states isn't counted as stable. At a charge of +2 the defect can capture an electron from the conduction-band bottom, which frees 3.18 eV. Its luminescence isn't settled, since with the atoms held the charge of +1 didn't stay on the defect, so these numbers are only for information. The atoms then rearrange, by 17.5 amu^½ Å in mass-weighted distance, and give 3.17 eV to phonons, so the emission peaks at 0.01 eV. Of that relaxation, 0.33 eV is the correction for the cell's size, mostly for the ions' polarisation beyond it. The motion and its forces are only those within the cell. An atom moves by 1.5 Å or more, even to the nearest copy of the final structure. By the forces that set off that motion, the phonons' mean energy is 15 meV, and so the Huang–Rhys factor is 208. That makes the band 0.52 eV wide at half its height in the cold, and 0.97 eV at 300 K. The two states' parabolas cross 0.00 eV up, which is the classical barrier to capture without light. Any error in HSE06's gap passes into these energies. This capture is at the level (+2/+1), 3.11 eV above the valence-band top and 3.18 eV below the conduction-band bottom. That isn't among the levels above, since the state at a charge of +1 misses being stable by 0.41 eV where it comes nearest. In that state, with one unpaired electron and 66% of the atoms' spin on one O, it has 6 O at 2.37 to 2.82 Å, 2 Y at 2.57 to 2.82 Å and 2 Al at 2.59 to 2.64 Å, and one O atom has moved 1.9 Å away from it.", "HSE06 often makes so wide a gap too narrow, by a few tenths of an eV or, in the widest, by over 2 eV, so levels may lie further from one edge or both than is given, and one just inside the true gap may be missed.", "The search can miss holes that are trapped on separate anions, and the hybrid was given a further start for them only where its notes say so, on one choice of atoms. So a state with several holes may lie lower than any here, by some tenths of an eV or more, which would move or add levels on the valence band's side.", "At a charge of +3 or +2, some of the holes are in a bond between the host's own O atoms. In HSE06 the lowest such bond that we found in the perfect crystal, calculated likewise, has its own level (+2/0) 0.34 eV above the valence-band top. To move two of the defect's holes into one far away would cost 4.70 eV at +2."], "on DD-RSH-CAM": ["Our DFT code then relaxed the perfect cell and five of the defect's structures in DD-RSH-CAM, on the same lattice. The perfect cell's atoms moved by up to 0.02 Å, which gained 0.08 eV, and the defect's structures were given the same moves beforehand. The valence-band top and the gap of 8.08 eV are DD-RSH-CAM's by our DFT code for the crystal's own cell, whose atoms were relaxed likewise, but on a k-mesh and with its symmetry kept. That widened the gap by 0.01 eV. DD-RSH-CAM's share of exact exchange falls from 100% at short range to 29% at long range, which is the inverse of the crystal's electronic permittivity, and is half way between at 0.3 Å.", "The study in r²SCAN has these doubts. At a charge of +3, but for the move of the valence-band top to HSE06's, holes are bound hardly more deeply than in the perfect crystal, if at all, and may lie on the host. So that charge isn't counted. Whether a charge more positive than +2 is stable isn't known, since that turns on an energy that this method can't give. The hybrid started only from its structures, so a level beside a charge of +3 isn't settled here either.", "At each structure's end our DFT code searched for a lower electronic state, with the net spin free. The atoms were held in that search, so it can miss a state that is lower only once they have moved. For the states that count it found none more than 0.03 eV lower.", "With r²SCAN, VASP also relaxed the states that are stable or nearly so in a larger supercell, of 160 atoms whose images lie 12.0 Å apart, and corrected them likewise. That changed their energies by −0.21 eV at +4, −0.20 eV at +3, −0.24 eV at +2, −0.18 eV at +1 and −0.12 eV at 0. DD-RSH-CAM wasn't run in that cell, and its energies at those charges are given the same changes. Any other charge takes the change of the nearest one that was repeated.", "As the Fermi level rises through the gap, the defect's charge seems to go from +4 to +3, then +2, then 0. (+4/+3) isn't settled, and came out 1.19 eV above the valence-band top and 6.89 eV below the conduction-band bottom. (+3/+2) isn't settled, and came out 1.80 eV above the valence-band top and 6.28 eV below the conduction-band bottom. (+2/0) lies 3.93 eV above the valence-band top and 4.15 eV below the conduction-band bottom. It takes more than one electron at once (negative U), and there the charge +1 lies 0.26 eV higher. No negative state was found to be stable in the gap.", "Counting from the valence-band top, the study from r²SCAN's energies, in HSE06's gap of 6.3 eV, has (+3/+2) at 0.62 eV; (+2/0) at 2.69 eV. That puts (+3/+2) 5.63 eV and (+2/0) 3.57 eV below HSE06's conduction-band bottom. Not all of that study's levels are settled.", "At a charge of 0, it has 6 O at 2.35 to 2.80 Å, 1 Al at 2.42 Å and 1 Y at 2.49 Å, and one O atom has moved 1.4 Å away from it. At a charge of +2, it has 2 Al at 2.52 to 2.60 Å, 10 O at 2.60 to 3.05 Å and 2 Y at 2.75 to 2.83 Å, and one O atom has moved 2.8 Å away from it, and two O have formed a bond of 1.41 Å. At a charge of +3, with one unpaired electron and 71% of the atoms' spin on one O, it has 2 Al at 2.54 to 2.62 Å, 11 O at 2.72 to 3.09 Å and 2 Y at 2.80 Å, and one O atom has moved 3.0 Å away from it, and two O have formed a bond of 1.42 Å. At a charge of +4, with two unpaired electrons and 77% of the atoms' spin on three O, it has 7 O at 2.46 to 2.89 Å, 1 Al at 2.60 Å and 2 Y at 2.75 to 2.86 Å, and one O atom has moved 1.7 Å away from it, and two O have formed a bond of 1.29 Å.", "The defect's own relaxation in DD-RSH-CAM gained 0.26 eV at +4, 0.27 eV at +3, 0.23 eV at +2, 0.10 eV at +1 and 0.08 eV at 0.", "The following capture's numbers are only for information, and aren't settled, since one of its two states isn't counted as stable. At a charge of +1 the defect can capture a hole from the valence-band top, which frees 4.19 eV. The atoms then rearrange, by 17.5 amu^½ Å in mass-weighted distance, and give 4.46 eV to phonons, which is more than that, so it gives off no light. Of that relaxation, 0.36 eV is the correction for the cell's size, mostly for the ions' polarisation beyond it. The motion and its forces are only those within the cell. An atom moves by 1.5 Å or more, even to the nearest copy of the final structure. Any error in DD-RSH-CAM's gap passes into these energies. So this capture's relaxation probably includes a step from one well to another, which one pair of parabolas doesn't describe, and no phonon energy, Huang–Rhys factor, barrier or width is given. This capture is at the level (+2/+1), 4.19 eV above the valence-band top and 3.89 eV below the conduction-band bottom. That isn't among the levels above, since the state at a charge of +1 misses being stable by 0.26 eV where it comes nearest. In that state, with one unpaired electron and 75% of the atoms' spin on one O, it has 7 O at 2.39 to 2.86 Å, 2 Y at 2.58 to 2.83 Å and 2 Al at 2.64 to 2.68 Å, and one O atom has moved 1.9 Å away from it.", "In our tests on oxides of Zn, Cd or main-group metals, DD-RSH-CAM's gap was usually wider than the measured one, in nine of them by 0.7 eV on average. So this gap may be too wide, and levels may lie nearer one edge or both than is given.", "The search can miss holes that are trapped on separate anions, and the hybrid was given a further start for them only where its notes say so, on one choice of atoms. So a state with several holes may lie lower than any here, by some tenths of an eV or more, which would move or add levels on the valence band's side.", "At a charge of +4, +3 or +2, some of the holes are in a bond between the host's own O atoms. In DD-RSH-CAM the lowest such bond that we found in the perfect crystal, calculated likewise, has its own level (+2/0) 1.56 eV above the valence-band top. To move two of the defect's holes into one far away would cost 4.73 eV at +2."]}, "run_times": ["HSE06 single point, with a search for lower states, in our DFT code, 2 runs (80 to 81 atoms): 205 to 581 s each on 8 vCPUs (AMD EPYC, Intel Xeon).", "HSE06 relaxation, with a search for lower states, in our DFT code, 7 runs (80 to 81 atoms): 130 to 2,515 s each on 8 vCPUs (AMD EPYC, Intel Xeon).", "HSE06 band edges of the host in our DFT code (80 atoms): 66 s on 16 vCPUs (AMD EPYC).", "HSE06 relaxation of the host's own cell in our DFT code (80 atoms): 94 s on 8 vCPUs (AMD EPYC).", "HSE06 band edges of the host in our DFT code (80 atoms): 434 s on 8 vCPUs (Intel Xeon).", "DD-RSH-CAM single point, with a search for lower states, in our DFT code, 2 runs (80 to 81 atoms): 325 to 385 s each on 8 vCPUs (AMD EPYC).", "DD-RSH-CAM relaxation, with a search for lower states, in our DFT code, 7 runs (80 to 81 atoms): 237 to 2,666 s each on 8 vCPUs (AMD EPYC, Intel Xeon).", "DD-RSH-CAM band edges of the host in our DFT code (80 atoms): 80 s on 16 vCPUs (AMD EPYC).", "DD-RSH-CAM relaxation of the host's own cell in our DFT code (80 atoms): 570 s on 8 vCPUs (Intel Xeon).", "DD-RSH-CAM band edges of the host in our DFT code (80 atoms): 540 s on 8 vCPUs (Intel Xeon).", "HSE06 single point of a reference in our DFT code (1 atoms): 6 s on 8 vCPUs (AMD EPYC).", "r²SCAN single point, with a search for lower states, in our DFT code, 4 runs (80 to 81 atoms): 51 to 94 s each on 8 vCPUs (AMD EPYC, Intel Xeon).", "r²SCAN single point of a reference in our DFT code (1 atoms): 6 s on 8 vCPUs (Intel Xeon).", "G₀W₀ of the host in our DFT code (80 atoms): 156 s on 16 vCPUs (Intel Xeon).", "G₀W₀ of a doped supercell in our DFT code, 2 runs (81 atoms): 70 to 179 s each on 16 vCPUs (Intel Xeon)."]}